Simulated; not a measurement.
{"formula": "Sc2Pt9Ge", "space_group": "P4/mmm", "property": "electric field gradients and quadrupole couplings", "method": {"name": "r²SCAN", "program": "dft", "known_error": "These runs use's own PAW data, which differ from the ground state's."}, "notes": ["The gradients are for atoms at rest. Vzz is the tensor's principal value of largest size. A coupling is the size of eQVzz/h, for the isotope's tabulated quadrupole moment Q (Stone, IAEA, INDC(NDS)-0833, 2021). A site's number counts its element's sites in the structure's order.", "Spin–orbit coupling is left out, which can move the gradients at and beside Pt. In our tests it moved some heavy elements' by next to nothing, and Bi's in Bi₂Se₃ by over half."], "caution": "Some of these results are doubtful; see the notes after them.", "values": {"sites": {"Sc": {"Vzz_1e21_V_per_m2": 0.12, "asymmetry": 0.0, "isotope": "45Sc", "quadrupole_coupling_size_MHz": 0.613, "highest_NQR_line_MHz": 0.131}, "Pt1": {"Vzz_1e21_V_per_m2": -18.8, "asymmetry": 0.0, "Vzz_axis": "along c"}, "Pt2": {"Vzz_1e21_V_per_m2": -6.86, "asymmetry": 0.07, "Vzz_axis": "at right angles to c"}, "Pt3": {"Vzz_1e21_V_per_m2": -7.79, "asymmetry": 0.0, "Vzz_axis": "along c"}, "Pt4": {"Vzz_1e21_V_per_m2": -13.3, "asymmetry": 0.02, "Vzz_axis": "at right angles to c"}, "Ge": {"Vzz_1e21_V_per_m2": 0.29, "asymmetry": 0.0, "isotope": "73Ge", "quadrupole_coupling_size_MHz": 1.37, "highest_NQR_line_MHz": 0.228}}}, "structure": {"cell": {"a": 3.963, "c": 11.893}, "sites": [["Sc", "2g", 0, 0, 0.3332], ["Pt", "1c", 0.5, 0.5, 0], ["Pt", "2e", 0, 0.5, 0.5], ["Pt", "2h", 0.5, 0.5, 0.3309], ["Pt", "4i", 0, 0.5, 0.1639], ["Ge", "1a", 0, 0, 0]], "relaxed_in": "r²SCAN", "starting_structure": "a guess, made by putting other elements into a known structure and scaling its cell"}, "ground_state": {"method": "r²SCAN", "program": "dft", "energy_above_hull_meV_per_atom": 58, "magnetic_order": "none"}, "notes_on_the_results": {"notes": ["By Löwdin's projections in the DFT code, Pt1's d orbitals hold 9.01 electrons, and dxy + dx²−y² − (dxz + dyz)/2 − dz² is +0.03, with z along the axis of Vzz; Pt3's d orbitals hold 8.99 electrons, and dxy + dx²−y² − (dxz + dyz)/2 − dz² is +0.07, with z along the axis of Vzz; Pt4's d orbitals hold 9.00 electrons, and dxy + dx²−y² − (dxz + dyz)/2 − dz² is +0.05, with z along the axis of Vzz. These counts move charge from anions to cations, so they compare only between sites with like neighbours, and to about 0.03 electron. A positive imbalance makes Vzz more positive, but uneven p orbitals, which aren't counted, often outweigh it.", "The gradient at Pt1, Pt2, Pt3 and Pt4 is what is left of large parts that cancel.", "At Sc and Ge, a coarser mesh of k-points may change the gradient by up to a quarter, or by 0.04 × 10²¹ V/m² where it is small.", "We haven't compared a gradient at Pt1, Pt2, Pt3 and Pt4 with measurement, so the known error doesn't cover it."]}, "run_times": {"this_property": ["r²SCAN single point with electric field gradients (12 atoms, 1,014 k-points): 1.7 min on 4 vCPUs (Intel Xeon).", "r²SCAN single point with electric field gradients on a coarser k-mesh as a check (12 atoms, 486 k-points): 64 s on 4 vCPUs (Intel Xeon).", "r²SCAN single point (12 atoms, 486 k-points): 75 s on 4 vCPUs (Intel Xeon).", "Together these used 16 vCPU-minutes."]}}